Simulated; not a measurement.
{"series": "Ions by the loss of X from B(NCMe)X3, in the gas", "what_changes": "the ligand X", "about": "These values are gathered from the members' own records, and the series may have further members that aren't given here. A pair of members is compared in the methods that have both. The methods disagree on it if two put it in opposite orders, each by more than any stated margin, and it's otherwise too close to tell if one is within that margin. Signs are counted likewise. A percentage is null where the mean size is within the margin. Agreement between methods doesn't show that they're right.", "quantities": [{"quantity": "the threshold at 0 K of dissociative attachment, with the electron on what is lost, in eV", "methods_and_checks": ["A threshold is the least energy that an electron has to bring for the parts at rest, with no barrier or resonance calculated, and a negative one means that the step gives out energy. Single points in PySCF, in a triple-zeta basis with diffuse functions (quadruple zeta for CCSD(T)), on ωB97X-D3(BJ) structures, with a shared spin–orbit shift and, unless the value is vertical, zero-point energy. A member may never have been made. Each ion has the lowest form that any start reached. Other isomers weren't searched for, and may lie lower. Thresholds of attachment aren't checked against measurements."], "members": [{"member": "e⁻ + BH3(NCMe) → BH2(NCMe) + H⁻ (X = H)", "ωB97M-V": 2.43, "PBE0-D3(BJ)": 2.42, "r²SCAN-D4": 2.29, "B2GP-PLYP-D3(BJ)": 2.66, "CCSD(T)": 2.55}, {"member": "e⁻ + BMe3(NCMe) → BMe2(NCMe) + CH3⁻ (X = Me)", "ωB97M-V": 2.63, "PBE0-D3(BJ)": 2.53, "r²SCAN-D4": 2.38, "B2GP-PLYP-D3(BJ)": 2.68, "CCSD(T)": 2.71}, {"member": "e⁻ + BF3(NCMe) → BF2(NCMe) + F⁻ (X = F)", "ωB97M-V": 2.55, "PBE0-D3(BJ)": 2.36, "r²SCAN-D4": 2.36, "B2GP-PLYP-D3(BJ)": 2.55, "CCSD(T)": 2.67}, {"member": "e⁻ + BCl3(NCMe) → BCl2(NCMe) + Cl⁻ (X = Cl)", "ωB97M-V": 0.1, "PBE0-D3(BJ)": -0.04, "r²SCAN-D4": -0.15, "B2GP-PLYP-D3(BJ)": 0.14, "CCSD(T)": 0.21}, {"member": "e⁻ + BBr3(NCMe) → BBr2(NCMe) + Br⁻ (X = Br)", "ωB97M-V": -0.34, "PBE0-D3(BJ)": -0.46, "r²SCAN-D4": -0.6, "B2GP-PLYP-D3(BJ)": -0.27, "CCSD(T)": -0.25}], "agreement": {"margin": 0.05, "all methods": {"on_each_member's_sign": {"agree": 4, "disagree": 1}, "on_each_pair's_order": {"agree": 7, "disagree": 1, "too_close_to_tell": 2}}, "PBE0-D3(BJ) against ωB97M-V": {"on_each_member's_sign": {"agree": 4, "disagree": 0, "too_close_to_tell": 1}, "on_each_pair's_order": {"agree": 9, "disagree": 1}, "mean_difference": -0.112, "mean_absolute_difference_as_percent_of_the_mean_size": 7.0, "mean_absolute_difference_in_changes_between_members_as_percent_of_their_mean_size": 4.8}, "r²SCAN-D4 against ωB97M-V": {"on_each_member's_sign": {"agree": 4, "disagree": 1}, "on_each_pair's_order": {"agree": 9, "disagree": 0, "too_close_to_tell": 1}, "mean_difference": -0.218, "mean_absolute_difference_as_percent_of_the_mean_size": 13.5, "mean_absolute_difference_in_changes_between_members_as_percent_of_their_mean_size": 3.6}, "B2GP-PLYP-D3(BJ) against ωB97M-V": {"on_each_member's_sign": {"agree": 5, "disagree": 0}, "on_each_pair's_order": {"agree": 8, "disagree": 1, "too_close_to_tell": 1}, "mean_difference": 0.078, "mean_absolute_difference_as_percent_of_the_mean_size": 4.8, "mean_absolute_difference_in_changes_between_members_as_percent_of_their_mean_size": 5.8}, "CCSD(T) against ωB97M-V": {"on_each_member's_sign": {"agree": 5, "disagree": 0}, "on_each_pair's_order": {"agree": 9, "disagree": 0, "too_close_to_tell": 1}, "mean_difference": 0.104, "mean_absolute_difference_as_percent_of_the_mean_size": 6.5, "mean_absolute_difference_in_changes_between_members_as_percent_of_their_mean_size": 1.3}}}, {"quantity": "the threshold at 0 K of dissociative ionisation, in eV", "methods_and_checks": ["A threshold is the least energy that an electron has to bring for the parts at rest, with no barrier or resonance calculated, and a negative one means that the step gives out energy. Single points in PySCF, in a triple-zeta basis with diffuse functions (quadruple zeta for CCSD(T)), on ωB97X-D3(BJ) structures, with a shared spin–orbit shift and, unless the value is vertical, zero-point energy. A member may never have been made. Each ion has the lowest form that any start reached. Other isomers weren't searched for, and may lie lower. The check that follows covers only the members that are marked as within it. On 16 measured thresholds of dissociative ionisation (of halomethanes, three hydrides and three carbonyls), ωB97M-V is off by a mean of 0.25 eV (2.1%), which passes the limit of 3% that was set beforehand, as do its trends."], "members": [{"member": "e⁻ + BMe3(NCMe) → BMe2(NCMe)⁺ + CH3 + 2 e⁻ (X = Me)", "ωB97M-V": 8.34, "PBE0-D3(BJ)": 8.3, "r²SCAN-D4": 8.14, "B2GP-PLYP-D3(BJ)": 8.28, "CCSD(T)": 8.47}, {"member": "e⁻ + BF3(NCMe) → BF2(NCMe)⁺ + F + 2 e⁻ (X = F)", "ωB97M-V": 12.25, "PBE0-D3(BJ)": 12.13, "r²SCAN-D4": 12.22, "B2GP-PLYP-D3(BJ)": 12.26, "CCSD(T)": 12.39}, {"member": "e⁻ + BCl3(NCMe) → BCl2(NCMe)⁺ + Cl + 2 e⁻ (X = Cl)", "ωB97M-V": 9.99, "PBE0-D3(BJ)": 9.98, "r²SCAN-D4": 9.96, "B2GP-PLYP-D3(BJ)": 9.94, "CCSD(T)": 10.05}, {"member": "e⁻ + BBr3(NCMe) → BBr2(NCMe)⁺ + Br + 2 e⁻ (X = Br)", "ωB97M-V": 9.21, "PBE0-D3(BJ)": 9.28, "r²SCAN-D4": 9.25, "B2GP-PLYP-D3(BJ)": 9.24, "CCSD(T)": 9.32}], "agreement": {"margin": 0.05, "all methods": {"on_each_member's_sign": {"agree": 4, "disagree": 0}, "on_each_pair's_order": {"agree": 6, "disagree": 0}}, "PBE0-D3(BJ) against ωB97M-V": {"on_each_member's_sign": {"agree": 4, "disagree": 0}, "on_each_pair's_order": {"agree": 6, "disagree": 0}, "mean_difference": -0.025, "mean_absolute_difference_as_percent_of_the_mean_size": 0.6, "mean_absolute_difference_in_changes_between_members_as_percent_of_their_mean_size": 4.8}, "r²SCAN-D4 against ωB97M-V": {"on_each_member's_sign": {"agree": 4, "disagree": 0}, "on_each_pair's_order": {"agree": 6, "disagree": 0}, "mean_difference": -0.055, "mean_absolute_difference_as_percent_of_the_mean_size": 0.8, "mean_absolute_difference_in_changes_between_members_as_percent_of_their_mean_size": 5.8}, "B2GP-PLYP-D3(BJ) against ωB97M-V": {"on_each_member's_sign": {"agree": 4, "disagree": 0}, "on_each_pair's_order": {"agree": 6, "disagree": 0}, "mean_difference": -0.0175, "mean_absolute_difference_as_percent_of_the_mean_size": 0.4, "mean_absolute_difference_in_changes_between_members_as_percent_of_their_mean_size": 2.6}, "CCSD(T) against ωB97M-V": {"on_each_member's_sign": {"agree": 4, "disagree": 0}, "on_each_pair's_order": {"agree": 6, "disagree": 0}, "mean_difference": 0.11, "mean_absolute_difference_as_percent_of_the_mean_size": 1.1, "mean_absolute_difference_in_changes_between_members_as_percent_of_their_mean_size": 2.1}}}, {"quantity": "the threshold at 0 K of dissociative attachment, with the electron on what remains, in eV", "methods_and_checks": ["A threshold is the least energy that an electron has to bring for the parts at rest, with no barrier or resonance calculated, and a negative one means that the step gives out energy. Single points in PySCF, in a triple-zeta basis with diffuse functions (quadruple zeta for CCSD(T)), on ωB97X-D3(BJ) structures, with a shared spin–orbit shift and, unless the value is vertical, zero-point energy. A member may never have been made. Each ion has the lowest form that any start reached. Other isomers weren't searched for, and may lie lower. Thresholds of attachment aren't checked against measurements."], "members": [{"member": "e⁻ + BMe3(NCMe) → BMe2(NCMe)⁻ (rearranged) + CH3 (X = Me)", "note": "BMe2(NCMe)⁻ has 1 new B–C contact at a bonding distance (1.56 Å). So this value isn't comparable with an intact ion's.", "ωB97M-V": 1.66, "PBE0-D3(BJ)": 1.58, "r²SCAN-D4": 1.48, "B2GP-PLYP-D3(BJ)": 1.74, "CCSD(T)": 1.67}, {"member": "e⁻ + BF3(NCMe) → BF2(NCMe)⁻ (rearranged) + F (X = F)", "note": "BF2(NCMe)⁻ has 1 new B–C contact at a bonding distance (1.53 Å). So this value isn't comparable with an intact ion's.", "ωB97M-V": 4.33, "PBE0-D3(BJ)": 4.15, "r²SCAN-D4": 4.32, "B2GP-PLYP-D3(BJ)": 4.47, "CCSD(T)": 4.43}, {"member": "e⁻ + BCl3(NCMe) → BCl2(NCMe)⁻ (rearranged) + Cl (X = Cl)", "note": "BCl2(NCMe)⁻ has 1 new B–C contact at a bonding distance (1.50 Å). So this value isn't comparable with an intact ion's.", "ωB97M-V": 1.44, "PBE0-D3(BJ)": 1.4, "r²SCAN-D4": 1.46, "B2GP-PLYP-D3(BJ)": 1.54, "CCSD(T)": 1.47}, {"member": "e⁻ + BBr3(NCMe) → BBr2(NCMe)⁻ (rearranged) + Br (X = Br)", "note": "BBr2(NCMe)⁻ has 1 new B–C contact at a bonding distance (1.49 Å). So this value isn't comparable with an intact ion's.", "ωB97M-V": 0.42, "PBE0-D3(BJ)": 0.5, "r²SCAN-D4": 0.56, "B2GP-PLYP-D3(BJ)": 0.64, "CCSD(T)": 0.52}], "agreement": {"margin": 0.05, "all methods": {"on_each_member's_sign": {"agree": 4, "disagree": 0}, "on_each_pair's_order": {"agree": 5, "disagree": 0, "too_close_to_tell": 1}}, "PBE0-D3(BJ) against ωB97M-V": {"on_each_member's_sign": {"agree": 4, "disagree": 0}, "on_each_pair's_order": {"agree": 6, "disagree": 0}, "mean_difference": -0.055, "mean_absolute_difference_as_percent_of_the_mean_size": 4.8, "mean_absolute_difference_in_changes_between_members_as_percent_of_their_mean_size": 6.9}, "r²SCAN-D4 against ωB97M-V": {"on_each_member's_sign": {"agree": 4, "disagree": 0}, "on_each_pair's_order": {"agree": 5, "disagree": 0, "too_close_to_tell": 1}, "mean_difference": -0.0075, "mean_absolute_difference_as_percent_of_the_mean_size": 4.5, "mean_absolute_difference_in_changes_between_members_as_percent_of_their_mean_size": 8.3}, "B2GP-PLYP-D3(BJ) against ωB97M-V": {"on_each_member's_sign": {"agree": 4, "disagree": 0}, "on_each_pair's_order": {"agree": 6, "disagree": 0}, "mean_difference": 0.135, "mean_absolute_difference_as_percent_of_the_mean_size": 6.9, "mean_absolute_difference_in_changes_between_members_as_percent_of_their_mean_size": 3.8}, "CCSD(T) against ωB97M-V": {"on_each_member's_sign": {"agree": 4, "disagree": 0}, "on_each_pair's_order": {"agree": 6, "disagree": 0}, "mean_difference": 0.06, "mean_absolute_difference_as_percent_of_the_mean_size": 3.1, "mean_absolute_difference_in_changes_between_members_as_percent_of_their_mean_size": 2.8}}}]}